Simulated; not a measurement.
{"formula": "MgGe2", "space_group": "R-3m", "property": "electric field gradients and quadrupole couplings", "method": {"name": "r²SCAN", "program": "dft", "known_error": "In our tests on 74 crystals, 83 quadrupole couplings of various elements lay typically 10% from the measured ones, and within 25% four times in five, though small ones can be far off."}, "notes": ["The gradients are for atoms at rest. Vzz is the tensor's principal value of largest size. A coupling is the size of eQVzz/h, for the isotope's tabulated quadrupole moment Q (Stone, IAEA, INDC(NDS)-0833, 2021)."], "caution": "Some of these results are doubtful; see the notes after them.", "structure": {"cell": {"a": 3.919, "c": 14.026}, "sites": [["Mg", "3a", 0, 0, 0], ["Ge", "6c", 0, 0, 0.208]], "relaxed_in": "r²SCAN", "starting_structure": "a guess, made by putting other elements into another crystal's structure, and relaxing or resizing it with learned potentials"}, "values": {"sites": {"Mg": {"Vzz_1e21_V_per_m2": -0.59, "asymmetry": 0.0, "Vzz_axis": "along c (towards a neighbouring Ge)", "isotope": "25Mg", "quadrupole_coupling_size_MHz": 2.82, "highest_NQR_line_MHz": 0.846}, "Ge": {"Vzz_1e21_V_per_m2": -3.51, "asymmetry": 0.0, "isotope": "73Ge", "quadrupole_coupling_size_MHz": 16.6, "highest_NQR_line_MHz": 2.77}}}, "ground_state": {"method": "r²SCAN", "program": "dft", "energy_above_hull_meV_per_atom": 127, "magnetic_order": "none"}, "notes_on_the_results": {"notes": ["At Ge, a coarser mesh of k-points may change the gradient by up to a quarter, or by 0.04 × 10²¹ V/m² where it is small.", "The remaining notes are on the crystal's structure and ground state.", "Learned potentials relaxed some other structures of this formula and put them higher, and DFT didn't calculate them, so one may still be lower."]}, "run_times": {"this_property": ["r²SCAN single point with electric field gradients (3 atoms, 18,225 k-points): 13 s on 16 vCPUs (AMD EPYC).", "r²SCAN single point with electric field gradients (3 atoms, 6,615 k-points): 17 s on 4 vCPUs (AMD EPYC).", "Together these used 4.6 vCPU-minutes."]}}